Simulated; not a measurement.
{"formula": "Cs2NaV3F12", "space_group": "R-3", "property": "band gap", "method": {"name": "HSE06, without phonons or spin–orbit coupling", "program": "dft", "known_error": "In our tests on 44 magnetic insulators of 3d metals, HSE06 missed the measured gap, mostly an edge of absorption, by 0.7 eV on average, and was usually too wide."}, "notes": ["Excitations within a partly filled d shell can absorb light far below this gap.", "Coordinates of k are in the reciprocal axes of the conventional cell.", "The remaining notes are on the crystal's structure and ground state.", "r²SCAN+U can choose the wrong magnetic order, or give one to a crystal that really has none.", "With a U, an order of the d orbitals can distort a crystal far more than it really does."], "caution": "The crystal's structure or ground state is in some doubt; see the notes after the results.", "values": {"band_gap_eV": 3.31, "gap_type": "direct", "valence_top_at": "zone-boundary point k = (0, 0, 1.5)", "conduction_bottom_at": "zone-boundary point k = (0, 0, 1.5)", "least_direct_gap_eV": 3.31, "sizes_of_the_largest_moments_within_atomic_spheres_μB": {"V": 1.51}}, "structure": {"cell": {"a": 7.465, "c": 18.321}, "sites": [["Cs", "6c", 0, 0, 0.3781], ["Na", "3a", 0, 0, 0], ["V", "9d", 0.5, 0, 0.5], ["F", "18f", 0.03, 0.5128, 0.6023], ["F", "18f", 0.0746, 0.5421, 0.8422]], "relaxed_in": "r²SCAN+U (U = 1 eV on V)", "starting_structure": "a calculated one from the Alexandria database"}, "ground_state": {"method": "r²SCAN+U", "program": "dft", "energy_above_hull_meV_per_atom": 6, "band_gap_eV": 1.78, "magnetic_order": "ferromagnetic", "kind_of_order_is_decided_in_this_method": false}, "notes_on_the_results": {"notes": ["Both edges belong to the majority spin.", "The remaining notes are on the crystal's structure and ground state.", "The crystal's structure is within 0.1 Å of space group R-3m.", "The crystal's relaxation began in space group R-3m with 18 atoms in the primitive cell, and didn't keep that symmetry.", "The crystal lies 6 meV per atom above another structure of this formula, one from OQMD in space group P-1.", "The magnetic order is undecided, since the lowest states are too close to rank with confidence."]}, "run_times": {"this_property": ["HSE06 single point with band energies (18 atoms, 3×3×3 k-mesh, bands at 3 k-points, spin-polarised): 67 s on 16 vCPUs (Intel Xeon)."]}}